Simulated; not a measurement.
{"formula": "C26H24CdF2N8O10", "space_group": "P-1", "property": "spin–orbit splittings at the band edges", "method": {"name": "r²SCAN with spin–orbit coupling", "program": "dft", "known_error": "In our tests on 11 semiconductors with no atom heavier than tellurium, r²SCAN's split-off energies were typically 5% under the measured ones (in Carrier and Wei, arXiv:cond-mat/0403409), while its gaps are usually too narrow, and its spin splittings have had only one test against measurement (Sakano et al., arXiv:1205.3005)."}, "notes": ["The bands, and so the gap, were made self-consistent with spin–orbit coupling, with no atom moved.", "The crystal has an inversion, which with time reversal keeps every level twofold, so no band's spins are split.", "Coordinates of k are in the reciprocal axes of the conventional cell.", "The remaining notes are on the crystal's structure and ground state.", "In a crystal of molecules, the gap in r²SCAN+rVV10 was typically 35 to 45% narrower than by G₀W₀ in our tests."], "values": {"r²SCAN_gap_without_the_coupling_eV": 3.31, "r²SCAN_gap_with_the_coupling_eV": 3.31, "valence_top_at": "zone-boundary point k = (0, 0, 0.5)", "conduction_bottom_at": "zone-boundary point k = (0.5, 0.5, 0)", "valence_spin_splitting_meV": 0, "valence_spin_splitting_coefficient_α_eV_Å": 0, "conduction_spin_splitting_meV": 0, "conduction_spin_splitting_coefficient_α_eV_Å": 0}, "structure": {"cell": {"a": 7.39, "b": 8.153, "c": 12.168, "alpha": 87.89, "beta": 89.06, "gamma": 67.35}, "sites": [["Cd", "1a", 0, 0, 0], ["C", "2i", 0.1043, 0.0439, 0.2488], ["C", "2i", 0.178, 0.2562, 0.5767], ["C", "2i", 0.1827, 0.7624, 0.2309], ["C", "2i", 0.2228, 0.4251, 0.7308], ["C", "2i", 0.2234, 0.5923, 0.193], ["C", "2i", 0.2205, 0.7875, 0.3409], ["C", "2i", 0.2909, 0.0993, 0.6394], ["C", "2i", 0.2992, 0.6459, 0.4162], ["C", "2i", 0.3029, 0.4511, 0.2678], ["C", "2i", 0.3073, 0.2059, 0.9869], ["C", "2i", 0.3399, 0.4777, 0.3771], ["C", "2i", 0.362, 0.1069, 0.7397], ["C", "2i", 0.4115, 0.266, 0.8933], ["O", "2i", 0.1091, 0.2581, 0.4842], ["O", "2i", 0.1485, 0.1935, 0.9647], ["O", "2i", 0.1906, 0.5707, 0.7686], ["O", "2i", 0.276, 0.7597, 0.9337], ["O", "2i", 0.3938, 0.1749, 0.0778], ["N", "2i", 0.1109, 0.9263, 0.1757], ["N", "2i", 0.1529, 0.4105, 0.6287], ["N", "2i", 0.1665, 0.9685, 0.349], ["N", "2i", 0.3313, 0.2664, 0.7844], ["H", "2i", 0.0542, 0.1855, 0.2328], ["H", "2i", 0.0662, 0.5284, 0.59], ["H", "2i", 0.1664, 0.0413, 0.4157], ["H", "2i", 0.1938, 0.5733, 0.1086], ["H", "2i", 0.2596, 0.6931, 0.8727], ["H", "2i", 0.3226, 0.6659, 0.5014], ["H", "2i", 0.3354, 0.3178, 0.2407], ["H", "2i", 0.399, 0.7796, 0.922], ["H", "2i", 0.4053, 0.399, 0.908], ["H", "2i", 0.3999, 0.363, 0.4324], ["H", "2i", 0.4478, -0.0101, 0.7891], ["H", "2i", 0.4354, 0.8245, 0.1066], ["F", "2i", 0.3234, 0.9425, 0.594]], "relaxed_in": "r²SCAN+rVV10", "starting_structure": "a measured one from the Crystallography Open Database"}, "ground_state": {"method": "r²SCAN+rVV10", "program": "dft", "energy_above_hull_meV_per_atom": 199, "magnetic_order": "none"}, "notes_on_the_results": {"notes": ["Without the coupling, neither edge is a threefold level that lies clear of the other bands, so no split-off energy is given."]}, "run_times": {"this_property": ["r²SCAN single point, 2 runs (71 atoms): 30 s (18 k-points) and 69 s (75 k-points) on 16 vCPUs (Intel Xeon).", "r²SCAN single point with band energies, 2 runs (71 atoms, 18 k-points): 41 s (bands at 52 k-points) and 70 s (bands at 65 k-points) on 16 vCPUs (Intel Xeon).", "r²SCAN+SOC single point with band energies (71 atoms, 18 k-points, with a search for the band edges over many further k-points): 52 s on 16 vCPUs (Intel Xeon).", "Together these used 70 vCPU-minutes."]}}